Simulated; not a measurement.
{"formula": "Eu4AsSe3", "space_group": "I4/mmm", "property": "orbital make-up of the electronic states", "method": {"name": "r²SCAN+rVV10, with Löwdin's projections of the states", "program": "our DFT code", "known_error": "In our tests on 61 crystals, our DFT code and VASP agreed within 0.05 eV on a centre and 1 point on a share nine times in ten, but another choice of orbitals often changes a share by 10 to 60% of itself, and typically moves a centre by 0.1 eV, or by 0.3 for an early metal's d and 0.7 for a metal's p."}, "notes": ["Our DFT code projects the states on free atoms' orbitals, made orthogonal by Löwdin's method, and our own script averages over energy, so counts and shares are approximate.", "A shell's centre is the mean energy of the middle 80% of its filled states, over all its element's atoms, and its marks are the means around their 10% and 90% points. Its count includes its share of the bonds, so a formally empty shell has one too.", "Energies are from the Fermi level, and states are counted down to −12 eV, or −17 for Eu 5d, As 4s, As 4p and Se 4p. A shell may have gaps between its marks, so its centre is a mean and needn't be a level. Weight in a distant band can pull a mark far out, and the centre too.", "Densities of states are of both spins, and are converged to about 5%, except beside narrow peaks and in dips. Those at the Fermi level are averaged over about 0.1 eV, so beside a steep edge they take in its tail.", "The rest of the states lies in shells that aren't named, such as most elements' outer s, or in no orbital, as between the atoms. Most metals' empty p shells aren't projected on, so their neighbours' counts and shares take in part of that weight.", "The d shell of Eu is wide enough to take in part of the neighbours' states, so its weight in the filled states and at the Fermi level can be too high.", "These states are calculated without spin–orbit coupling, which would split Eu 4f and Se 4p.", "The remaining notes are on the crystal's structure and ground state.", "r²SCAN can make the volume of a compound of divalent Eu 5% too small."], "caution": "The crystal's structure or ground state is in some doubt; see the notes after the results.", "values": {"filled_shells": {"Eu 5d": {"electrons_per_atom": 1.5, "centre_eV": null, "lower_mark_eV": null, "upper_mark_eV": -1.0}, "Eu 4f": {"electrons_per_atom": 6.8, "centre_eV": -0.26, "lower_mark_eV": -0.4, "upper_mark_eV": -0.1}, "As 4s": {"electrons_per_atom": 1.4, "centre_eV": -9.66, "lower_mark_eV": -9.8, "upper_mark_eV": -9.4}, "As 4p": {"electrons_per_atom": 3.8, "centre_eV": -1.51, "lower_mark_eV": -2.5, "upper_mark_eV": -1.0}, "Se 4p": {"electrons_per_atom": 4.6, "centre_eV": -3.21, "lower_mark_eV": -4.1, "upper_mark_eV": -2.5}}, "states_at_the_fermi_level_per_eV_per_atom": 1.16, "mean_states_per_eV_per_atom_in_ranges_from_the_fermi_level": {"−1.5 to 0 eV": 2.5, "−0.3 to 0 eV": 7.47, "0 to 0.3 eV": 0.41, "0 to 1.5 eV": 0.19}, "shares_at_the_fermi_level_percent": {"Eu 4f": 88, "Eu 5d": 5, "Se 4p": 3, "As 4p": 3, "the rest": 1}, "states_at_the_fermi_level_per_eV_per_atom_of_its_element": {"Eu 5d": 0.12, "Eu 4f": 2.05, "As 4s": 0.004, "As 4p": 0.28, "Se 4p": 0.094}}, "structure": {"cell": {"a": 6.061, "c": 12.13}, "sites": [["Eu", "4c", 0, 0.5, 0], ["Eu", "4e", 0, 0, 0.2464], ["As", "2a", 0, 0, 0], ["Se", "2b", 0, 0, 0.5], ["Se", "4d", 0, 0.5, 0.25]], "relaxed_in": "r²SCAN+rVV10", "starting_structure": "a calculated one from the Alexandria database"}, "ground_state": {"method": "r²SCAN+rVV10", "program": "our DFT code", "energy_above_hull_meV_per_atom": 0, "magnetic_order": "ferromagnetic"}, "notes_on_the_results": {"notes": ["Part of Eu 5d lies far down, among the s bands, which pull its lower mark down to −12.0 eV, and can pull its centre too, which comes out at −3.73 eV, so neither is given as a value.", "Within 1.5 eV of the Fermi level the density of states, per eV and atom and averaged over about 0.1 eV, is highest (11.78) at −0.25 eV. It stays above half of that from −0.38 to −0.12 eV. Within 1.5 eV of the Fermi level it is lowest (0.052) at +0.50 eV.", "The remaining notes are on the crystal's structure and ground state.", "r²SCAN puts europium's filled 4f states too high, which often closes a gap, and then makes its magnetic order unreliable. In that functional the crystal's electrons nearly fill whole bands, so the real one may well be a semiconductor.", "r²SCAN+rVV10 can choose the wrong magnetic order in a metal."]}, "run_times": {"this_property": ["Our DFT code, r²SCAN+rVV10 single point with density of states (8 atoms, 7×7×7 k-mesh, 12×12×12 k-mesh for the density of states, spin-polarised): 2.0 min on 16 vCPUs (Intel Xeon)."]}}